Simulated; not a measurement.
{"material": "amorphous Lu₂Si₂O₇ on 4H-SiC", "family": "amorphous insulators on GaN and silicon carbide", "design": {"channel": "4H-SiC", "host": "Si", "guest": "Lu", "share": 0.5, "nitrogen": 0}, "what": "band alignment of amorphous Lu₂Si₂O₇ on 4H-SiC(0001)", "method": "The line-up is the mean of 10 stacks in r²SCAN, and the insulator's edges are the median of 6 vibrating cells in dielectric-dependent PBE0. All were quenched with the learned potential PET-MAD. The channel's edges are HSE06's, with spin–orbit coupling. The code is our DFT code, but for the channel's lattice and spin–orbit shift and the permittivity, which are VASP's. The interfaces are abrupt, with no interlayer. A stack has a gap if r²SCAN gives it over 0.3 eV at its one k-point. The others are averaged in, and the barriers are unsound if they are the majority. The optical permittivity is from r²SCAN in VASP.", "check_against_measurements": {"summary": "Barriers for holes were compared with 18 photoemission values from three groups, mostly of simple oxides on GaN. A change of insulator within one group's values was 0.63 eV off, against 1.03 eV for predicting no change, but among the metal oxides alone it was hardly better than predicting no change. Barriers for electrons failed the same check (1.6 eV off, no better than no change), and oxynitrides, the interface's own dipole and the other properties are unchecked.", "properties": {"barrier for holes": {"bar": "missed, with an error in a change of 0.63 eV, where 0.5 was allowed and predicting no change gives 1.03", "least_change_taken_as_resolved": "0.65 eV"}}, "failed": {"barrier for electrons": "an error in a change of 1.63 eV, against a bar of 0.50 and 1.60 for predicting no change"}}, "known_limit": "Against 12 measured cases on GaN and SiC, ten of this method's conduction edges were within about 0.8 eV, as often high as low. MgO's was about 3 eV too low, and that of an oxide of Al and Ti 1.5 eV too high. So a change in the barrier for electrons between insulators was no better than predicting none.", "caveats": ["By our own rule, a cell is partly crystallised if its cations' strongest Bragg peak is over half a perfect crystal's. Glassy ones have 0.15 to 0.4 of it, and some lie between.", "The hybrid's gaps of these glasses can miss those of real films by about 2 eV either way. Silica's is 9.9 eV against a measured 8.9 (Afanas'ev and Stesmans, 2000), and MgO's barriers on GaN are 2.3 eV for holes and 0.1 for electrons, against a measured 1.2 and 2.8 (Supardan and colleagues, 2019)."], "against_photoemission": "This very pair wasn't compared. In the check's SiO₂ on 4H-SiC, the insulator's conduction edge over the channel's valence edge is 0.13 eV above one group's measured value, and the barrier for holes is 0.88 eV above one group's measured value. This design may miss by another amount.", "percent_of_stacks_with_a_gap": 100.0, "channel_gap_ev": 3.137, "values": {"electron_barrier_ev": 1.589, "hole_barrier_ev": 2.694, "insulator_gap_ev": 7.42, "density_g_cm3": 5.591, "optical_permittivity": 2.824}, "standard_errors_of_sampling": {"electron_barrier_ev": 0.135, "hole_barrier_ev": 0.145, "insulator_gap_ev": 0.107, "density_g_cm3": 0.045, "optical_permittivity": 0.023}, "partly_crystallised_but_counted_with_the_rest": {"stacks": "0 of 10", "cells_of_the_glass": "0 of 6"}, "definitions": "The barrier for holes is the channel's valence edge less the insulator's, and that for electrons is the insulator's conduction edge less the channel's. By our own rule, the glass's valence edge passes over one filled level for every 20 anions, which in oxides usually puts it 0.2 to 0.7 eV under the highest, and with nitrogen can put it further. Its conduction edge passes over up to as many empty levels that are spread over fewer than ten atoms.", "run_times": ["r²SCAN and HSE06 on the channel's crystal in our DFT code (8 atoms): 8 s on 16 vCPUs (Intel Xeon).", "melt, quench and vibrations of the glass with PET-MAD, 6 runs (110 atoms): 1,744 to 3,877 s each on 4 vCPUs (AMD EPYC).", "r²SCAN relaxation of the glass in our DFT code, 6 runs (110 atoms): 116 to 485 s each on 16 vCPUs (AMD EPYC, Intel Xeon).", "levels of the glass in our DFT code, once with HSE06 and twice with dielectric-dependent PBE0, 6 runs (110 atoms): 393 to 853 s each on 16 vCPUs (AMD EPYC, Intel Xeon).", "melt and quench of the insulator on the channel with PET-MAD, 10 runs (279 atoms): 1,204 to 2,009 s each on 16 vCPUs (AMD EPYC).", "r²SCAN relaxation of the stack in our DFT code, 10 runs (375 atoms): 224 to 654 s each on 16 vCPUs (AMD EPYC, Intel Xeon)."]}